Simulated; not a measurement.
{"formula": "Ca3CuGe3", "space_group": "C2/m", "property": "plasma frequency and Fermi velocity", "method": {"name": "r²SCAN", "program": "The DFT code and BoltzTraP2 26.3.1", "known_error": "In our tests on 28 metals, its plasma frequencies missed the measured ones by 13% in the median and were mostly too high, most of all in the magnets Fe and FeSn, at 1.7 and 2.6 times the measured."}, "notes": ["BoltzTraP2 interpolated the bands from 614 irreducible k-points. The sums over the Fermi surface are at 300 K, without spin–orbit coupling. The plasma frequency is Drude's, unscreened. All electrons are taken to have one mean free path λ, which isn't calculated. Correlations that make electrons heavier are left out."], "values": {"plasma_frequency_eV": 2.62, "rms_fermi_velocity_1e5_m_per_s": 4.92, "resistivity_times_mean_free_path_1e-16_ohm_m2": 36.8, "lowest_plasma_frequency_eV": 1.6, "highest_plasma_frequency_eV": 3.58, "resistivity_times_mean_free_path_along_best_axis_1e-16_ohm_m2": 21.5, "resistivity_times_mean_free_path_along_worst_axis_1e-16_ohm_m2": 86.7}, "structure": {"cell": {"a": 10.599, "b": 4.41, "c": 14.233, "beta": 110.96}, "sites": [["Ca", "4i", 0.0435, 0, 0.3849], ["Ca", "4i", 0.0982, 0, 0.9203], ["Ca", "4i", 0.2478, 0, 0.2305], ["Cu", "4i", 0.2488, 0, 0.6031], ["Ge", "4i", 0.3691, 0, 0.4577], ["Ge", "4i", 0.3902, 0, 0.9237], ["Ge", "4i", 0.455, 0, 0.7655]], "relaxed_in": "r²SCAN", "starting_structure": "a calculated one from the Alexandria database"}, "ground_state": {"method": "r²SCAN", "program": "dft", "energy_above_hull_meV_per_atom": 0, "magnetic_order": "none"}, "notes_on_the_results": {"notes": ["The plasma frequency is 3.58 eV along b, 2.29 at 7° from a and 1.60 at 7° from the normal to the ab plane, with a root mean square of 2.62. On their own k-mesh, these sums have 0.24 states per eV and atom at the Fermi level.", "The resistivity times λ is 21.5 × 10⁻¹⁶ Ω m² along b, 42.5 at 7° from a and 86.7 at 7° from the normal to the ab plane, with a harmonic mean of 36.8."]}, "run_times": {"this_property": ["r²SCAN single point with band energies, 5 runs (14 atoms, 144 k-points): from 17 s (bands at 82 k-points) to 47 s (bands at 320 k-points) on 16 vCPUs (AMD EPYC), summing to 2.9 min.", "BoltzTraP2, band interpolation and Boltzmann transport, 3 runs (14 atoms, 5 bands): from 2 s (82 irreducible k-points) to 3 s (614 irreducible k-points) on 4 vCPUs (Intel Xeon), summing to 7 s.", "Together these used 46 vCPU-minutes."]}}